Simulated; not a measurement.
{"material": "amorphous Sc₀.₆Tm₀.₄O₁.₀₉N₀.₂₇ on GaN", "family": "amorphous insulators on GaN and silicon carbide", "design": {"channel": "GaN", "host": "Sc", "guest": "Tm", "share": 0.4, "nitrogen": 0.2}, "what": "one periodic stack of amorphous Sc₀.₆Tm₀.₄O₁.₀₉N₀.₂₇ and GaN(0001), with two interfaces", "formula": "Ga120Sc28Tm19H18N135O57", "method": "Quenched from the melt with the learned potential PET-MAD, and partly relaxed in r²SCAN (our DFT code) with the channel's inner planes held. The barriers use this stack's line-up, HSE06 edges for the channel, and dielectric-dependent PBE0 edges for the vibrating glass. The channel is two mirrored halves, whose backs are capped with hydrogen and face each other across a gap.", "check_against_measurements": {"summary": "Barriers for holes were compared with 18 photoemission values from three groups, mostly of simple oxides on GaN. A change of insulator within one group's values was 0.63 eV off, against 1.03 eV for predicting no change, but among the metal oxides alone it was hardly better than predicting no change. Barriers for electrons failed the same check (1.6 eV off, no better than no change), and oxynitrides, the interface's own dipole and the other properties are unchecked.", "properties": {"barrier for holes": {"bar": "missed, with an error in a change of 0.63 eV, where 0.5 was allowed and predicting no change gives 1.03", "least_change_taken_as_resolved": "0.65 eV"}}, "failed": {"barrier for electrons": "an error in a change of 1.63 eV, against a bar of 0.50 and 1.60 for predicting no change"}}, "known_limit": "Against 12 measured cases on GaN and SiC, ten of this method's conduction edges were within about 0.8 eV, as often high as low. MgO's was about 3 eV too low, and that of an oxide of Al and Ti 1.5 eV too high. So a change in the barrier for electrons between insulators was no better than predicting none. Where our DFT code holds a lanthanide's 4f shell in the core, it uses pslibrary's PAW files with an added f projector. That projector was set by agreement with VASP, so a repeat in VASP isn't wholly independent.", "caveats": ["The learned potential treated Tm as Lu. DFT has Tm with its 4f shell in the core, so the edges leave out any 4f levels.", "By our own rule, a cell is partly crystallised if its cations' strongest Bragg peak is over half a perfect crystal's. Glassy ones have 0.15 to 0.4 of it, and some lie between.", "The hybrid's gaps of these glasses can miss those of real films by about 2 eV either way. Silica's is 9.9 eV against a measured 8.9 (Afanas'ev and Stesmans, 2000), and MgO's barriers on GaN are 2.3 eV for holes and 0.1 for electrons, against a measured 1.2 and 2.8 (Supardan and colleagues, 2019)."], "quench_ps": 13.8, "partly_crystallised": false, "strongest_bragg_peak_of_the_cations": 0.257, "barriers_ev": {"electrons": 1.102, "holes": 0.107}, "r2scan_gap_at_one_k_point_ev": 1.521, "largest_force_left_ev_angstrom": 0.085, "structure_from_learned_potential": {"lattice_angstrom": [[9.567, 5.524, 0.0], [-9.567, 5.524, 0.0], [0.0, 0.0, 47.071]], "sites_fractional": [["Ga", 0.0035, 0.5003, 0.5951], ["Ga", 0.1738, 0.8396, 0.5956], ["Ga", 0.0025, 0.0005, 0.5966], ["Ga", 0.1719, 0.3345, 0.5957], ["Ga", 0.3415, 0.6675, 0.5952], ["Ga", 0.3401, 0.1682, 0.5971], ["Ga", 0.5051, 0.5005, 0.5962], ["Ga", 0.6715, 0.8373, 0.5953], ["Ga", 0.5051, 0.003, 0.5954], ["Ga", 0.6731, 0.3342, 0.5962], ["Ga", 0.8405, 0.6678, 0.596], ["Ga", 0.8375, 0.1649, 0.5983], ["N", 0.1718, 0.6693, 0.5832], ["N", 0.3386, 0.0026, 0.5819], ["N", 0.171, 0.1673, 0.5831], ["N", 0.3386, 0.4993, 0.5822], ["N", 0.5041, 0.8353, 0.5819], ["N", 0.5056, 0.3351, 0.5826], ["N", 0.6721, 0.6681, 0.5833], ["N", 0.8387, 0.0007, 0.582], ["N", 0.6728, 0.1687, 0.5825], ["N", 0.8385, 0.5021, 0.5822], ["N", 0.0048, 0.8348, 0.5825], ["N", 0.0047, 0.3342, 0.5829], ["Ga", 0.1673, 0.6672, 0.5411], ["Ga", 0.3341, 0.0006, 0.5407], ["Ga", 0.1672, 0.1665, 0.5414], ["Ga", 0.3339, 0.4995, 0.5407], ["Ga", 0.5006, 0.8339, 0.5406], ["Ga", 0.5007, 0.3334, 0.5412], ["Ga", 0.6673, 0.6668, 0.5412], ["Ga", 0.8344, 0.0006, 0.541], ["Ga", 0.6679, 0.1672, 0.5412], ["Ga", 0.8336, 0.5001, 0.5408], ["Ga", 0.0005, 0.8338, 0.541], ["Ga", 0.0001, 0.3327, 0.5412], ["N", 0.0, 0.5, 0.5273], ["N", 0.1667, 0.8333, 0.5273], ["N", 0.0, 0.0, 0.5273], ["N", 0.1667, 0.3333, 0.5273], ["N", 0.3333, 0.6667, 0.5273], ["N", 0.3333, 0.1667, 0.5273], ["N", 0.5, 0.5, 0.5273], ["N", 0.6667, 0.8333, 0.5273], ["N", 0.5, 0.0, 0.5273], ["N", 0.6667, 0.3333, 0.5273], ["N", 0.8333, 0.6667, 0.5273], ["N", 0.8333, 0.1667, 0.5273], ["Ga", 0.0, 0.5, 0.4857], ["Ga", 0.1667, 0.8333, 0.4857], ["Ga", 0.0, 0.0, 0.4857], ["Ga", 0.1667, 0.3333, 0.4857], ["Ga", 0.3333, 0.6667, 0.4857], ["Ga", 0.3333, 0.1667, 0.4857], ["Ga", 0.5, 0.5, 0.4857], ["Ga", 0.6667, 0.8333, 0.4857], ["Ga", 0.5, 0.0, 0.4857], ["Ga", 0.6667, 0.3333, 0.4857], ["Ga", 0.8333, 0.6667, 0.4857], ["Ga", 0.8333, 0.1667, 0.4857], ["N", 0.1667, 0.6667, 0.4721], ["N", 0.3333, 1.0, 0.4721], ["N", 0.1667, 0.1667, 0.4721], ["N", 0.3333, 0.5, 0.4721], ["N", 0.5, 0.8333, 0.4721], ["N", 0.5, 0.3333, 0.4721], ["N", 0.6667, 0.6667, 0.4721], ["N", 0.8333, 1.0, 0.4721], ["N", 0.6667, 0.1667, 0.4721], ["N", 0.8333, 0.5, 0.4721], ["N", 0.0, 0.8333, 0.4721], ["N", 1.0, 0.3333, 0.4721], ["Ga", 0.1667, 0.6667, 0.4305], ["Ga", 0.3333, 1.0, 0.4305], ["Ga", 0.1667, 0.1667, 0.4305], ["Ga", 0.3333, 0.5, 0.4305], ["Ga", 0.5, 0.8333, 0.4305], ["Ga", 0.5, 0.3333, 0.4305], ["Ga", 0.6667, 0.6667, 0.4305], ["Ga", 0.8333, 1.0, 0.4305], ["Ga", 0.6667, 0.1667, 0.4305], ["Ga", 0.8333, 0.5, 0.4305], ["Ga", 0.0, 0.8333, 0.4305], ["Ga", 1.0, 0.3333, 0.4305], ["N", 0.0, 0.5, 0.4169], ["N", 0.1667, 0.8333, 0.4169], ["N", 0.0, 0.0, 0.4169], ["N", 0.1667, 0.3333, 0.4169], ["N", 0.3333, 0.6667, 0.4169], ["N", 0.3333, 0.1667, 0.4169], ["N", 0.5, 0.5, 0.4169], ["N", 0.6667, 0.8333, 0.4169], ["N", 0.5, 0.0, 0.4169], ["N", 0.6667, 0.3333, 0.4169], ["N", 0.8333, 0.6667, 0.4169], ["N", 0.8333, 0.1667, 0.4169], ["Ga", 0.0, 0.5, 0.3754], ["Ga", 0.1667, 0.8333, 0.3754], ["Ga", 0.0, 0.0, 0.3754], ["Ga", 0.1667, 0.3333, 0.3754], ["Ga", 0.3333, 0.6667, 0.3754], ["Ga", 0.3333, 0.1667, 0.3754], ["Ga", 0.5, 0.5, 0.3754], ["Ga", 0.6667, 0.8333, 0.3754], ["Ga", 0.5, 0.0, 0.3754], ["Ga", 0.6667, 0.3333, 0.3754], ["Ga", 0.8333, 0.6667, 0.3754], ["Ga", 0.8333, 0.1667, 0.3754], ["N", 0.1667, 0.6667, 0.3618], ["N", 0.3333, 1.0, 0.3618], ["N", 0.1667, 0.1667, 0.3618], ["N", 0.3333, 0.5, 0.3618], ["N", 0.5, 0.8333, 0.3618], ["N", 0.5, 0.3333, 0.3618], ["N", 0.6667, 0.6667, 0.3618], ["N", 0.8333, 1.0, 0.3618], ["N", 0.6667, 0.1667, 0.3618], ["N", 0.8333, 0.5, 0.3618], ["N", 0.0, 0.8333, 0.3618], ["N", 1.0, 0.3333, 0.3618], ["H", 0.3333, 1.0, 0.3401], ["H", 0.1667, 0.1667, 0.3401], ["H", 0.3333, 0.5, 0.3401], ["H", 0.5, 0.8333, 0.3401], ["H", 0.6667, 0.6667, 0.3401], ["H", 0.6667, 0.1667, 0.3401], ["H", 0.8333, 0.5, 0.3401], ["H", 0.0, 0.8333, 0.3401], ["H", 1.0, 0.3333, 0.3401], ["Ga", 0.995, 0.5005, 0.9987], ["Ga", 0.1597, 0.8348, 0.9988], ["Ga", 0.9973, 0.9974, 0.004], ["Ga", 0.1467, 0.3225, 0.9995], ["Ga", 0.3272, 0.6617, 0.0066], ["Ga", 0.3277, 0.1706, 0.9986], ["Ga", 0.4956, 0.498, 0.997], ["Ga", 0.6652, 0.8335, 0.0068], ["Ga", 0.4897, 0.0032, 0.9979], ["Ga", 0.659, 0.3297, 0.9993], ["Ga", 0.8285, 0.6643, 0.0012], ["Ga", 0.8229, 0.166, 0.9962], ["N", 0.1634, 0.6686, 0.0131], ["N", 0.3248, 0.999, 0.0133], ["N", 0.16, 0.1671, 0.0152], ["N", 0.3235, 0.4925, 0.0126], ["N", 0.4949, 0.8336, 0.0119], ["N", 0.4967, 0.3352, 0.0139], ["N", 0.6603, 0.6647, 0.0141], ["N", 0.8279, 0.0031, 0.0142], ["N", 0.6584, 0.1622, 0.013], ["N", 0.8287, 0.4972, 0.0134], ["N", 0.9949, 0.8274, 0.0152], ["N", 0.9876, 0.3315, 0.0133], ["Ga", 0.1638, 0.6669, 0.0555], ["Ga", 0.3321, 0.0005, 0.0545], ["Ga", 0.1675, 0.1676, 0.0557], ["Ga", 0.3325, 0.4963, 0.0552], ["Ga", 0.4995, 0.8354, 0.0562], ["Ga", 0.4999, 0.3331, 0.0547], ["Ga", 0.6658, 0.6642, 0.0559], ["Ga", 0.8344, 0.0031, 0.0559], ["Ga", 0.6664, 0.1668, 0.0543], ["Ga", 0.8324, 0.4986, 0.0548], ["Ga", 0.9999, 0.8322, 0.0559], ["Ga", 0.9982, 0.3328, 0.0546], ["N", 0.0, 0.5, 0.0688], ["N", 0.1667, 0.8333, 0.0688], ["N", 0.0, 0.0, 0.0688], ["N", 0.1667, 0.3333, 0.0688], ["N", 0.3333, 0.6667, 0.0688], ["N", 0.3333, 0.1667, 0.0688], ["N", 0.5, 0.5, 0.0688], ["N", 0.6667, 0.8333, 0.0688], ["N", 0.5, 0.0, 0.0688], ["N", 0.6667, 0.3333, 0.0688], ["N", 0.8333, 0.6667, 0.0688], ["N", 0.8333, 0.1667, 0.0688], ["Ga", 0.0, 0.5, 0.1104], ["Ga", 0.1667, 0.8333, 0.1104], ["Ga", 0.0, 0.0, 0.1104], ["Ga", 0.1667, 0.3333, 0.1104], ["Ga", 0.3333, 0.6667, 0.1104], ["Ga", 0.3333, 0.1667, 0.1104], ["Ga", 0.5, 0.5, 0.1104], ["Ga", 0.6667, 0.8333, 0.1104], ["Ga", 0.5, 0.0, 0.1104], ["Ga", 0.6667, 0.3333, 0.1104], ["Ga", 0.8333, 0.6667, 0.1104], ["Ga", 0.8333, 0.1667, 0.1104], ["N", 0.1667, 0.6667, 0.124], ["N", 0.3333, 1.0, 0.124], ["N", 0.1667, 0.1667, 0.124], ["N", 0.3333, 0.5, 0.124], ["N", 0.5, 0.8333, 0.124], ["N", 0.5, 0.3333, 0.124], ["N", 0.6667, 0.6667, 0.124], ["N", 0.8333, 1.0, 0.124], ["N", 0.6667, 0.1667, 0.124], ["N", 0.8333, 0.5, 0.124], ["N", 0.0, 0.8333, 0.124], ["N", 1.0, 0.3333, 0.124], ["Ga", 0.1667, 0.6667, 0.1655], ["Ga", 0.3333, 1.0, 0.1655], ["Ga", 0.1667, 0.1667, 0.1655], ["Ga", 0.3333, 0.5, 0.1655], ["Ga", 0.5, 0.8333, 0.1655], ["Ga", 0.5, 0.3333, 0.1655], ["Ga", 0.6667, 0.6667, 0.1655], ["Ga", 0.8333, 1.0, 0.1655], ["Ga", 0.6667, 0.1667, 0.1655], ["Ga", 0.8333, 0.5, 0.1655], ["Ga", 0.0, 0.8333, 0.1655], ["Ga", 1.0, 0.3333, 0.1655], ["N", 0.0, 0.5, 0.1791], ["N", 0.1667, 0.8333, 0.1791], ["N", 0.0, 0.0, 0.1791], ["N", 0.1667, 0.3333, 0.1791], ["N", 0.3333, 0.6667, 0.1791], ["N", 0.3333, 0.1667, 0.1791], ["N", 0.5, 0.5, 0.1791], ["N", 0.6667, 0.8333, 0.1791], ["N", 0.5, 0.0, 0.1791], ["N", 0.6667, 0.3333, 0.1791], ["N", 0.8333, 0.6667, 0.1791], ["N", 0.8333, 0.1667, 0.1791], ["Ga", 0.0, 0.5, 0.2207], ["Ga", 0.1667, 0.8333, 0.2207], ["Ga", 0.0, 0.0, 0.2207], ["Ga", 0.1667, 0.3333, 0.2207], ["Ga", 0.3333, 0.6667, 0.2207], ["Ga", 0.3333, 0.1667, 0.2207], ["Ga", 0.5, 0.5, 0.2207], ["Ga", 0.6667, 0.8333, 0.2207], ["Ga", 0.5, 0.0, 0.2207], ["Ga", 0.6667, 0.3333, 0.2207], ["Ga", 0.8333, 0.6667, 0.2207], ["Ga", 0.8333, 0.1667, 0.2207], ["N", 0.1667, 0.6667, 0.2343], ["N", 0.3333, 1.0, 0.2343], ["N", 0.1667, 0.1667, 0.2343], ["N", 0.3333, 0.5, 0.2343], ["N", 0.5, 0.8333, 0.2343], ["N", 0.5, 0.3333, 0.2343], ["N", 0.6667, 0.6667, 0.2343], ["N", 0.8333, 1.0, 0.2343], ["N", 0.6667, 0.1667, 0.2343], ["N", 0.8333, 0.5, 0.2343], ["N", 0.0, 0.8333, 0.2343], ["N", 1.0, 0.3333, 0.2343], ["H", 0.3333, 1.0, 0.256], ["H", 0.1667, 0.1667, 0.256], ["H", 0.3333, 0.5, 0.256], ["H", 0.5, 0.8333, 0.256], ["H", 0.6667, 0.6667, 0.256], ["H", 0.6667, 0.1667, 0.256], ["H", 0.8333, 0.5, 0.256], ["H", 0.0, 0.8333, 0.256], ["H", 1.0, 0.3333, 0.256], ["N", 0.0305, 0.6769, 0.6887], ["Tm", 0.1853, 0.1644, 0.6578], ["O", 0.2555, 0.8405, 0.9017], ["O", 0.8175, 0.6568, 0.9621], ["O", 0.7589, 0.4385, 0.8484], ["O", 0.7203, 0.8724, 0.8016], ["O", 0.4459, 0.3618, 0.857], ["O", 0.0038, 0.4997, 0.6357], ["N", 0.3548, 0.3447, 0.6887], ["O", 0.69, 0.3581, 0.6351], ["O", 0.4683, 0.6569, 0.7427], ["N", 0.0459, 0.8193, 0.7426], ["O", 0.8613, 0.814, 0.6869], ["Sc", 0.9358, 0.3593, 0.9331], ["Tm", 0.1053, 0.2454, 0.8246], ["Tm", 0.5617, 0.8275, 0.8325], ["O", 0.1915, 0.1417, 0.7454], ["O", 0.6684, 0.8401, 0.6346], ["Sc", 0.4539, 0.7833, 0.7096], ["O", 0.8969, 0.5364, 0.7429], ["O", 0.8327, 0.8847, 0.9168], ["Tm", 0.2994, 0.021, 0.9354], ["O", 0.6037, 0.0095, 0.902], ["O", 0.6846, 0.2462, 0.7664], ["Sc", 0.5269, 0.527, 0.7148], ["Sc", 0.7319, 0.7763, 0.8841], ["Sc", 0.3712, 0.0168, 0.6606], ["Tm", 0.7814, 0.1373, 0.8752], ["Tm", 0.1915, 0.6769, 0.6561], ["N", 0.7603, 0.3238, 0.9035], ["O", 0.4644, 0.3688, 0.7447], ["Sc", 0.1283, 0.6784, 0.9278], ["Sc", 0.8215, 0.6168, 0.8259], ["O", 0.4387, 0.6555, 0.8015], ["Sc", 0.4359, 0.4884, 0.8242], ["O", 0.0202, 0.9931, 0.636], ["O", 0.9876, 0.0888, 0.796], ["Tm", 0.6231, 0.7017, 0.7753], ["O", 0.1717, 0.6615, 0.7947], ["Sc", 0.014, 0.8392, 0.6596], ["N", 0.8677, 0.3357, 0.6943], ["Sc", 0.2944, 0.6277, 0.7674], ["O", 0.5384, 0.6591, 0.8587], ["Sc", 0.4626, 0.4974, 0.8865], ["O", 0.6232, 0.1506, 0.8478], ["O", 0.5078, 0.6601, 0.6861], ["Tm", 0.0784, 0.8589, 0.8747], ["Sc", 0.9055, 0.5174, 0.8827], ["N", 0.8121, 0.1611, 0.956], ["Sc", 0.877, 0.6881, 0.7169], ["O", 0.1661, 0.4398, 0.7515], ["Sc", 0.2586, 0.1776, 0.8813], ["Tm", 0.6679, 0.0006, 0.6579], ["O", 0.5073, 0.0018, 0.6348], ["Sc", 0.9015, 0.9373, 0.8273], ["O", 0.183, 0.8466, 0.6358], ["O", 0.9434, 0.7992, 0.7989], ["O", 0.1408, 0.8268, 0.9588], ["O", 0.0219, 0.5246, 0.9599], ["Sc", 0.1248, 0.3836, 0.8829], ["Tm", 0.9942, 0.3263, 0.6582], ["O", 0.2301, 0.4718, 0.8449], ["O", 0.682, 0.5223, 0.6881], ["Tm", 0.0468, 0.4959, 0.7184], ["Sc", 0.6371, 0.1486, 0.936], ["N", 0.4171, 0.1342, 0.894], ["Sc", 0.3433, 0.5026, 0.6607], ["O", 0.3753, 0.8262, 0.8462], ["O", 0.9751, 0.9669, 0.9664], ["O", 0.6249, 0.9735, 0.7057], ["O", 0.5108, 0.5074, 0.6366], ["O", 0.6256, 0.5441, 0.8027], ["Sc", 0.188, 0.8379, 0.7127], ["N", 0.2739, 0.3524, 0.902], ["O", 0.0387, 0.6637, 0.8502], ["Tm", 0.688, 0.6939, 0.6584], ["O", 0.6635, 0.3289, 0.96], ["Sc", 0.952, 0.8224, 0.939], ["O", 0.9689, 0.6937, 0.908], ["O", 0.6531, 0.5642, 0.901], ["N", 0.0701, 0.5091, 0.902], ["O", 0.854, 0.6733, 0.6365], ["Tm", 0.9548, 0.0954, 0.9368], ["Sc", 0.6606, 0.4957, 0.9416], ["Tm", 0.0215, 0.9734, 0.7645], ["O", 0.4698, 0.008, 0.9591], ["N", 0.5039, 0.1731, 0.6941], ["Sc", 0.3044, 0.3471, 0.9452], ["O", 0.1131, 0.3033, 0.9602], ["Sc", 0.0158, 0.6799, 0.7747], ["O", 0.1805, 0.336, 0.6368], ["Tm", 0.8424, 0.4922, 0.6643], ["Tm", 0.5214, 0.3359, 0.6601], ["N", 0.8425, 0.153, 0.6373], ["Tm", 0.6908, 0.4396, 0.7641], ["Tm", 0.775, 0.296, 0.8156], ["O", 0.9278, 0.2741, 0.8393], ["O", 0.9609, 0.2211, 0.9022], ["O", 0.7526, 0.9406, 0.8576], ["Sc", 0.4345, 0.965, 0.8804], ["O", 0.8552, 0.5055, 0.7969], ["N", 0.0991, 0.0752, 0.851], ["Sc", 0.3526, 0.195, 0.7146], ["O", 0.7051, 0.63, 0.7426], ["O", 0.8653, 0.771, 0.8564], ["Sc", 0.5949, 0.289, 0.8734], ["O", 0.2617, 0.726, 0.7352], ["Tm", 0.6788, 0.1848, 0.7184], ["Sc", 0.2697, 0.3334, 0.7582], ["O", 0.3387, 0.6458, 0.634], ["N", 0.4976, 0.5076, 0.9575], ["O", 0.1186, 0.0012, 0.9106], ["N", 0.3516, 0.1676, 0.6369], ["O", 0.3414, 0.8404, 0.6842], ["N", 0.3105, 0.184, 0.9603], ["Sc", 0.2026, 0.6482, 0.836], ["O", 0.293, 0.3433, 0.7993], ["O", 0.1833, 0.5077, 0.6831], ["O", 0.1977, 0.0074, 0.6872]]}, "structure_after_r2scan": {"lattice_angstrom": [[9.567, 5.524, 0.0], [-9.567, 5.524, 0.0], [0.0, 0.0, 47.071]], "sites_fractional": [["Ga", 0.0041, 0.4987, 0.5952], ["Ga", 0.1741, 0.8377, 0.5956], ["Ga", 0.0031, 0.9988, 0.5966], ["Ga", 0.1728, 0.3331, 0.5957], ["Ga", 0.3423, 0.6655, 0.5951], ["Ga", 0.3402, 0.166, 0.5969], ["Ga", 0.5058, 0.4995, 0.5962], ["Ga", 0.6722, 0.8361, 0.5952], ["Ga", 0.5053, 0.0013, 0.595], ["Ga", 0.674, 0.3333, 0.5957], ["Ga", 0.8415, 0.6666, 0.5961], ["Ga", 0.8369, 0.1629, 0.598], ["N", 0.1726, 0.6677, 0.5832], ["N", 0.3387, 0.0006, 0.5817], ["N", 0.1712, 0.1658, 0.583], ["N", 0.3393, 0.4976, 0.582], ["N", 0.5048, 0.8337, 0.5818], ["N", 0.5063, 0.3343, 0.5826], ["N", 0.6731, 0.667, 0.5833], ["N", 0.8394, 0.9992, 0.5819], ["N", 0.6726, 0.1673, 0.5822], ["N", 0.8399, 0.5015, 0.5821], ["N", 0.0054, 0.8333, 0.5825], ["N", 0.0055, 0.333, 0.5828], ["Ga", 0.1673, 0.667, 0.5412], ["Ga", 0.3341, 0.0005, 0.5408], ["Ga", 0.1672, 0.1663, 0.5414], ["Ga", 0.334, 0.4992, 0.5408], ["Ga", 0.5007, 0.8338, 0.5407], ["Ga", 0.5006, 0.3333, 0.5413], ["Ga", 0.6675, 0.6667, 0.5413], ["Ga", 0.8345, 0.0005, 0.541], ["Ga", 0.6678, 0.167, 0.5411], ["Ga", 0.8339, 0.5003, 0.5408], ["Ga", 0.0005, 0.8336, 0.5411], ["Ga", 0.0003, 0.3326, 0.5413], ["N", 0.0, 0.5, 0.5273], ["N", 0.1667, 0.8333, 0.5273], ["N", 0.0, 0.0, 0.5273], ["N", 0.1667, 0.3333, 0.5273], ["N", 0.3333, 0.6667, 0.5273], ["N", 0.3333, 0.1667, 0.5273], ["N", 0.5, 0.5, 0.5273], ["N", 0.6667, 0.8333, 0.5273], ["N", 0.5, 0.0, 0.5273], ["N", 0.6667, 0.3333, 0.5273], ["N", 0.8333, 0.6667, 0.5273], ["N", 0.8333, 0.1667, 0.5273], ["Ga", 0.0, 0.5, 0.4857], ["Ga", 0.1667, 0.8333, 0.4857], ["Ga", 0.0, 0.0, 0.4857], ["Ga", 0.1667, 0.3333, 0.4857], ["Ga", 0.3333, 0.6667, 0.4857], ["Ga", 0.3333, 0.1667, 0.4857], ["Ga", 0.5, 0.5, 0.4857], ["Ga", 0.6667, 0.8333, 0.4857], ["Ga", 0.5, 0.0, 0.4857], ["Ga", 0.6667, 0.3333, 0.4857], ["Ga", 0.8333, 0.6667, 0.4857], ["Ga", 0.8333, 0.1667, 0.4857], ["N", 0.1667, 0.6667, 0.4721], ["N", 0.3333, 1.0, 0.4721], ["N", 0.1667, 0.1667, 0.4721], ["N", 0.3333, 0.5, 0.4721], ["N", 0.5, 0.8333, 0.4721], ["N", 0.5, 0.3333, 0.4721], ["N", 0.6667, 0.6667, 0.4721], ["N", 0.8333, 1.0, 0.4721], ["N", 0.6667, 0.1667, 0.4721], ["N", 0.8333, 0.5, 0.4721], ["N", 0.0, 0.8333, 0.4721], ["N", 1.0, 0.3333, 0.4721], ["Ga", 0.1667, 0.6667, 0.4305], ["Ga", 0.3333, 1.0, 0.4305], ["Ga", 0.1667, 0.1667, 0.4305], ["Ga", 0.3333, 0.5, 0.4305], ["Ga", 0.5, 0.8333, 0.4305], ["Ga", 0.5, 0.3333, 0.4305], ["Ga", 0.6667, 0.6667, 0.4305], ["Ga", 0.8333, 1.0, 0.4305], ["Ga", 0.6667, 0.1667, 0.4305], ["Ga", 0.8333, 0.5, 0.4305], ["Ga", 0.0, 0.8333, 0.4305], ["Ga", 1.0, 0.3333, 0.4305], ["N", 0.0, 0.5, 0.4169], ["N", 0.1667, 0.8333, 0.4169], ["N", 0.0, 0.0, 0.4169], ["N", 0.1667, 0.3333, 0.4169], ["N", 0.3333, 0.6667, 0.4169], ["N", 0.3333, 0.1667, 0.4169], ["N", 0.5, 0.5, 0.4169], ["N", 0.6667, 0.8333, 0.4169], ["N", 0.5, 0.0, 0.4169], ["N", 0.6667, 0.3333, 0.4169], ["N", 0.8333, 0.6667, 0.4169], ["N", 0.8333, 0.1667, 0.4169], ["Ga", 0.0, 0.5, 0.3754], ["Ga", 0.1667, 0.8333, 0.3754], ["Ga", 0.0, 0.0, 0.3754], ["Ga", 0.1667, 0.3333, 0.3754], ["Ga", 0.3333, 0.6667, 0.3754], ["Ga", 0.3333, 0.1667, 0.3754], ["Ga", 0.5, 0.5, 0.3754], ["Ga", 0.6667, 0.8333, 0.3754], ["Ga", 0.5, 0.0, 0.3754], ["Ga", 0.6667, 0.3333, 0.3754], ["Ga", 0.8333, 0.6667, 0.3754], ["Ga", 0.8333, 0.1667, 0.3754], ["N", 0.1667, 0.6667, 0.3618], ["N", 0.3333, 1.0, 0.3618], ["N", 0.1667, 0.1667, 0.3618], ["N", 0.3333, 0.5, 0.3618], ["N", 0.5, 0.8333, 0.3618], ["N", 0.5, 0.3333, 0.3618], ["N", 0.6667, 0.6667, 0.3618], ["N", 0.8333, 1.0, 0.3618], ["N", 0.6667, 0.1667, 0.3618], ["N", 0.8333, 0.5, 0.3618], ["N", 0.0, 0.8333, 0.3618], ["N", 1.0, 0.3333, 0.3618], ["H", 0.3333, 1.0, 0.3401], ["H", 0.1667, 0.1667, 0.3401], ["H", 0.3333, 0.5, 0.3401], ["H", 0.5, 0.8333, 0.3401], ["H", 0.6667, 0.6667, 0.3401], ["H", 0.6667, 0.1667, 0.3401], ["H", 0.8333, 0.5, 0.3401], ["H", 0.0, 0.8333, 0.3401], ["H", 1.0, 0.3333, 0.3401], ["Ga", 0.9966, 0.5021, 0.9987], ["Ga", 0.1612, 0.8364, 0.9987], ["Ga", 0.9947, 0.9981, 0.0026], ["Ga", 0.1488, 0.3263, 0.9993], ["Ga", 0.3281, 0.6636, 0.0066], ["Ga", 0.3236, 0.1725, 0.9973], ["Ga", 0.4993, 0.501, 0.9976], ["Ga", 0.6662, 0.8351, 0.0061], ["Ga", 0.4927, 0.0062, 0.9981], ["Ga", 0.6583, 0.3296, 0.999], ["Ga", 0.8288, 0.6641, 0.0017], ["Ga", 0.8249, 0.1682, 0.996], ["N", 0.1643, 0.6707, 0.0134], ["N", 0.3258, 0.0024, 0.0127], ["N", 0.1573, 0.1677, 0.0146], ["N", 0.3256, 0.4948, 0.0126], ["N", 0.496, 0.8354, 0.0122], ["N", 0.4947, 0.3342, 0.0135], ["N", 0.6625, 0.667, 0.0144], ["N", 0.8282, 0.004, 0.0141], ["N", 0.6599, 0.1647, 0.0133], ["N", 0.8289, 0.497, 0.0134], ["N", 0.9957, 0.8299, 0.0147], ["N", 0.9907, 0.3343, 0.0135], ["Ga", 0.1638, 0.6672, 0.0555], ["Ga", 0.3321, 0.0013, 0.0541], ["Ga", 0.1668, 0.1674, 0.0552], ["Ga", 0.3324, 0.4964, 0.0551], ["Ga", 0.4999, 0.8359, 0.056], ["Ga", 0.4993, 0.3324, 0.0543], ["Ga", 0.666, 0.6649, 0.0559], ["Ga", 0.8346, 0.0032, 0.0556], ["Ga", 0.6667, 0.1671, 0.0543], ["Ga", 0.8323, 0.4982, 0.0547], ["Ga", 0.0, 0.8328, 0.0555], ["Ga", 0.9984, 0.333, 0.0544], ["N", 0.0, 0.5, 0.0688], ["N", 0.1667, 0.8333, 0.0688], ["N", 0.0, 0.0, 0.0688], ["N", 0.1667, 0.3333, 0.0688], ["N", 0.3333, 0.6667, 0.0688], ["N", 0.3333, 0.1667, 0.0688], ["N", 0.5, 0.5, 0.0688], ["N", 0.6667, 0.8333, 0.0688], ["N", 0.5, 0.0, 0.0688], ["N", 0.6667, 0.3333, 0.0688], ["N", 0.8333, 0.6667, 0.0688], ["N", 0.8333, 0.1667, 0.0688], ["Ga", 0.0, 0.5, 0.1104], ["Ga", 0.1667, 0.8333, 0.1104], ["Ga", 0.0, 0.0, 0.1104], ["Ga", 0.1667, 0.3333, 0.1104], ["Ga", 0.3333, 0.6667, 0.1104], ["Ga", 0.3333, 0.1667, 0.1104], ["Ga", 0.5, 0.5, 0.1104], ["Ga", 0.6667, 0.8333, 0.1104], ["Ga", 0.5, 0.0, 0.1104], ["Ga", 0.6667, 0.3333, 0.1104], ["Ga", 0.8333, 0.6667, 0.1104], ["Ga", 0.8333, 0.1667, 0.1104], ["N", 0.1667, 0.6667, 0.124], ["N", 0.3333, 1.0, 0.124], ["N", 0.1667, 0.1667, 0.124], ["N", 0.3333, 0.5, 0.124], ["N", 0.5, 0.8333, 0.124], ["N", 0.5, 0.3333, 0.124], ["N", 0.6667, 0.6667, 0.124], ["N", 0.8333, 1.0, 0.124], ["N", 0.6667, 0.1667, 0.124], ["N", 0.8333, 0.5, 0.124], ["N", 0.0, 0.8333, 0.124], ["N", 1.0, 0.3333, 0.124], ["Ga", 0.1667, 0.6667, 0.1655], ["Ga", 0.3333, 1.0, 0.1655], ["Ga", 0.1667, 0.1667, 0.1655], ["Ga", 0.3333, 0.5, 0.1655], ["Ga", 0.5, 0.8333, 0.1655], ["Ga", 0.5, 0.3333, 0.1655], ["Ga", 0.6667, 0.6667, 0.1655], ["Ga", 0.8333, 1.0, 0.1655], ["Ga", 0.6667, 0.1667, 0.1655], ["Ga", 0.8333, 0.5, 0.1655], ["Ga", 0.0, 0.8333, 0.1655], ["Ga", 1.0, 0.3333, 0.1655], ["N", 0.0, 0.5, 0.1791], ["N", 0.1667, 0.8333, 0.1791], ["N", 0.0, 0.0, 0.1791], ["N", 0.1667, 0.3333, 0.1791], ["N", 0.3333, 0.6667, 0.1791], ["N", 0.3333, 0.1667, 0.1791], ["N", 0.5, 0.5, 0.1791], ["N", 0.6667, 0.8333, 0.1791], ["N", 0.5, 0.0, 0.1791], ["N", 0.6667, 0.3333, 0.1791], ["N", 0.8333, 0.6667, 0.1791], ["N", 0.8333, 0.1667, 0.1791], ["Ga", 0.0, 0.5, 0.2207], ["Ga", 0.1667, 0.8333, 0.2207], ["Ga", 0.0, 0.0, 0.2207], ["Ga", 0.1667, 0.3333, 0.2207], ["Ga", 0.3333, 0.6667, 0.2207], ["Ga", 0.3333, 0.1667, 0.2207], ["Ga", 0.5, 0.5, 0.2207], ["Ga", 0.6667, 0.8333, 0.2207], ["Ga", 0.5, 0.0, 0.2207], ["Ga", 0.6667, 0.3333, 0.2207], ["Ga", 0.8333, 0.6667, 0.2207], ["Ga", 0.8333, 0.1667, 0.2207], ["N", 0.1667, 0.6667, 0.2343], ["N", 0.3333, 1.0, 0.2343], ["N", 0.1667, 0.1667, 0.2343], ["N", 0.3333, 0.5, 0.2343], ["N", 0.5, 0.8333, 0.2343], ["N", 0.5, 0.3333, 0.2343], ["N", 0.6667, 0.6667, 0.2343], ["N", 0.8333, 1.0, 0.2343], ["N", 0.6667, 0.1667, 0.2343], ["N", 0.8333, 0.5, 0.2343], ["N", 0.0, 0.8333, 0.2343], ["N", 1.0, 0.3333, 0.2343], ["H", 0.3333, 1.0, 0.256], ["H", 0.1667, 0.1667, 0.256], ["H", 0.3333, 0.5, 0.256], ["H", 0.5, 0.8333, 0.256], ["H", 0.6667, 0.6667, 0.256], ["H", 0.6667, 0.1667, 0.256], ["H", 0.8333, 0.5, 0.256], ["H", 0.0, 0.8333, 0.256], ["H", 1.0, 0.3333, 0.256], ["N", 0.0349, 0.6758, 0.689], ["Tm", 0.1854, 0.1606, 0.658], ["O", 0.2642, 0.8439, 0.9032], ["O", 0.8182, 0.6509, 0.9628], ["O", 0.7741, 0.4387, 0.849], ["O", 0.7331, 0.8806, 0.7995], ["O", 0.456, 0.3638, 0.8568], ["O", 0.0069, 0.4967, 0.6355], ["N", 0.3573, 0.3433, 0.6889], ["O", 0.6931, 0.358, 0.6343], ["O", 0.4705, 0.6494, 0.7428], ["N", 0.0523, 0.8211, 0.7429], ["O", 0.8648, 0.8122, 0.6875], ["Sc", 0.9639, 0.3526, 0.9361], ["Tm", 0.1238, 0.2445, 0.825], ["Tm", 0.5744, 0.8386, 0.8315], ["O", 0.1851, 0.1416, 0.7438], ["O", 0.6704, 0.8386, 0.6343], ["Sc", 0.4567, 0.779, 0.7102], ["O", 0.904, 0.5379, 0.7435], ["O", 0.8711, 0.8896, 0.9123], ["Tm", 0.3127, 0.0251, 0.9358], ["O", 0.6118, 0.0032, 0.9028], ["O", 0.6855, 0.2422, 0.7629], ["Sc", 0.5304, 0.5237, 0.715], ["Sc", 0.7402, 0.7781, 0.8832], ["Sc", 0.3715, 0.0128, 0.6605], ["Tm", 0.7939, 0.1319, 0.878], ["Tm", 0.1954, 0.6743, 0.6561], ["N", 0.7718, 0.3214, 0.9034], ["O", 0.4669, 0.3631, 0.7444], ["Sc", 0.1375, 0.6786, 0.9283], ["Sc", 0.8267, 0.6137, 0.8259], ["O", 0.45, 0.6628, 0.8014], ["Sc", 0.4457, 0.4956, 0.8241], ["O", 0.0206, 0.9895, 0.6358], ["O", 0.0027, 0.0932, 0.7961], ["Tm", 0.6309, 0.7007, 0.7752], ["O", 0.1783, 0.6612, 0.7956], ["Sc", 0.0171, 0.8371, 0.66], ["N", 0.872, 0.3353, 0.6944], ["Sc", 0.3, 0.6273, 0.7681], ["O", 0.5493, 0.6652, 0.8573], ["Sc", 0.4642, 0.5007, 0.8849], ["O", 0.6446, 0.1513, 0.8481], ["O", 0.5103, 0.6572, 0.6861], ["Tm", 0.0774, 0.8581, 0.8756], ["Sc", 0.9199, 0.5147, 0.8838], ["N", 0.8203, 0.1743, 0.9568], ["Sc", 0.8822, 0.6851, 0.7172], ["O", 0.1697, 0.4396, 0.752], ["Sc", 0.2816, 0.1815, 0.8797], ["Tm", 0.6657, 0.997, 0.6578], ["O", 0.5057, 0.9972, 0.6341], ["Sc", 0.9118, 0.935, 0.8263], ["O", 0.1838, 0.843, 0.6355], ["O", 0.9427, 0.7951, 0.7982], ["O", 0.145, 0.8312, 0.9588], ["O", 0.0332, 0.5286, 0.9604], ["Sc", 0.1285, 0.3802, 0.8815], ["Tm", 0.9966, 0.3219, 0.6581], ["O", 0.2533, 0.4778, 0.8458], ["O", 0.6837, 0.519, 0.6877], ["Tm", 0.0507, 0.4933, 0.7189], ["Sc", 0.6513, 0.1571, 0.9364], ["N", 0.4351, 0.1367, 0.8944], ["Sc", 0.3459, 0.5, 0.6608], ["O", 0.386, 0.8299, 0.8465], ["O", 0.9643, 0.9642, 0.9651], ["O", 0.6288, 0.9679, 0.7065], ["O", 0.5138, 0.5058, 0.6364], ["O", 0.6347, 0.5454, 0.803], ["Sc", 0.1949, 0.8378, 0.7131], ["N", 0.2782, 0.3449, 0.9021], ["O", 0.0497, 0.6668, 0.8509], ["Tm", 0.6906, 0.6929, 0.6587], ["O", 0.6501, 0.3257, 0.9599], ["Sc", 0.9528, 0.8119, 0.9405], ["O", 0.9755, 0.689, 0.9091], ["O", 0.6517, 0.5684, 0.9011], ["N", 0.0892, 0.5129, 0.9018], ["O", 0.8565, 0.672, 0.6365], ["Tm", 0.0398, 0.1115, 0.9323], ["Sc", 0.6634, 0.4962, 0.941], ["Tm", 0.0117, 0.9728, 0.7619], ["O", 0.4779, 0.0126, 0.9596], ["N", 0.5024, 0.1663, 0.6932], ["Sc", 0.3184, 0.3644, 0.9453], ["O", 0.1258, 0.3224, 0.9594], ["Sc", 0.0229, 0.682, 0.7754], ["O", 0.1831, 0.3334, 0.6364], ["Tm", 0.8444, 0.4887, 0.6645], ["Tm", 0.5243, 0.3332, 0.6595], ["N", 0.839, 0.152, 0.6369], ["Tm", 0.6965, 0.4361, 0.7645], ["Tm", 0.7996, 0.3023, 0.8189], ["O", 0.9549, 0.2862, 0.8435], ["O", 0.9765, 0.2191, 0.9038], ["O", 0.766, 0.9433, 0.8564], ["Sc", 0.4428, 0.9614, 0.8816], ["O", 0.8618, 0.501, 0.7972], ["N", 0.1136, 0.0702, 0.8504], ["Sc", 0.3549, 0.1926, 0.7146], ["O", 0.7086, 0.6247, 0.7422], ["O", 0.8699, 0.7682, 0.8554], ["Sc", 0.6119, 0.289, 0.874], ["O", 0.2701, 0.7281, 0.736], ["Tm", 0.6799, 0.1797, 0.7182], ["Sc", 0.2735, 0.3328, 0.7577], ["O", 0.3416, 0.6424, 0.6336], ["N", 0.5077, 0.5166, 0.9582], ["O", 0.1429, 0.0148, 0.9097], ["N", 0.3507, 0.1633, 0.6366], ["O", 0.346, 0.8374, 0.6841], ["N", 0.2854, 0.1792, 0.9589], ["Sc", 0.2134, 0.6517, 0.8371], ["O", 0.3053, 0.35, 0.7986], ["O", 0.1863, 0.506, 0.6832], ["O", 0.199, 0.0021, 0.6868]]}, "definitions": "The barrier for holes is the channel's valence edge less the insulator's, and that for electrons is the insulator's conduction edge less the channel's. By our own rule, the glass's valence edge passes over one filled level for every 20 anions, which in oxides usually puts it 0.2 to 0.7 eV under the highest, and with nitrogen can put it further. Its conduction edge passes over up to as many empty levels that are spread over fewer than ten atoms.", "run_times": ["r²SCAN and HSE06 on the channel's crystal in our DFT code (4 atoms): 11 s on 16 vCPUs (Intel Xeon).", "melt, quench and vibrations of the glass with PET-MAD, 6 runs (106 atoms): 1,634 to 2,168 s each on 4 vCPUs (AMD EPYC).", "r²SCAN relaxation of the glass in our DFT code, 6 runs (106 atoms): 230 to 506 s each on 16 vCPUs (Intel Xeon).", "levels of the glass in our DFT code, once with HSE06 and twice with dielectric-dependent PBE0, 6 runs (106 atoms): 268 to 772 s each on 16 vCPUs (AMD EPYC, Intel Xeon).", "melt and quench of the insulator on the channel with PET-MAD, 10 runs (287 atoms): 569 to 1,670 s each on 16 vCPUs (AMD EPYC, Intel Xeon).", "r²SCAN relaxation of the stack in our DFT code, 10 runs (377 atoms): 504 to 1,562 s each on 16 vCPUs (Intel Xeon)."]}